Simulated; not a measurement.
{"formula": "CrMnPd14", "space_group": "P4/mmm", "property": "plasma frequency and Fermi velocity", "method": {"name": "r²SCAN", "program": "The DFT code and BoltzTraP2 26.3.1", "known_error": "In our tests on 28 metals, its plasma frequencies missed the measured ones by 13% in the median and were mostly too high, most of all in the magnets Fe and FeSn, at 1.7 and 2.6 times the measured."}, "notes": ["BoltzTraP2 interpolated the bands from 10625 irreducible k-points. The sums over the Fermi surface are at 300 K, without spin–orbit coupling. The plasma frequency is Drude's, unscreened. All electrons are taken to have one mean free path λ, which isn't calculated. Correlations that make electrons heavier are left out.", "These are the figures of the magnetic order that is given, and can change much with that order.", "The remaining notes are on the crystal's structure and ground state.", "r²SCAN puts the magnetic metals Cr, Fe and Co too low in energy beside many of their compounds, so one that has been made can seem unstable, most of all where that element is among its competing phases.", "r²SCAN can give a metal moments that are too large, or that the real one lacks, and can choose the wrong order."], "values": {"plasma_frequency_eV": 4.75, "rms_fermi_velocity_1e5_m_per_s": 3.23, "resistivity_times_mean_free_path_1e-16_ohm_m2": 8.78, "lowest_plasma_frequency_eV": 4.35, "highest_plasma_frequency_eV": 4.94, "resistivity_times_mean_free_path_along_best_axis_1e-16_ohm_m2": 8.26, "resistivity_times_mean_free_path_along_worst_axis_1e-16_ohm_m2": 10.0, "spin_polarisation_of_current_percent": -3}, "structure": {"cell": {"a": 5.512, "c": 7.823}, "sites": [["Cr", "1a", 0, 0, 0], ["Mn", "1c", 0.5, 0.5, 0], ["Pd", "1b", 0, 0, 0.5], ["Pd", "1d", 0.5, 0.5, 0.5], ["Pd", "2e", 0, 0.5, 0.5], ["Pd", "2f", 0, 0.5, 0], ["Pd", "8r", 0.2495, 0.2495, 0.2453]], "relaxed_in": "r²SCAN", "starting_structure": "a calculated one from the Alexandria database"}, "ground_state": {"method": "r²SCAN", "program": "dft", "energy_above_hull_meV_per_atom": 2, "magnetic_order": "ferrimagnetic"}, "notes_on_the_results": {"notes": ["The plasma frequency is 4.94 eV in the ab plane and 4.35 along c, with a root mean square of 4.75.", "The resistivity times λ is 8.26 × 10⁻¹⁶ Ω m² in the ab plane and 10.0 along c, with a harmonic mean of 8.78.", "The mean plasma frequency is 3.30 eV for the majority spin and 3.42 eV for the minority spin, which add in squares. In these sums the two spins have 0.30 and 0.94 states per eV and atom, with root-mean-square velocities of 4.58 and 2.66 × 10⁵ m/s. With one relaxation time, the current's spin polarisation is 3%, in favour of the minority spin."]}, "run_times": {"this_property": ["r²SCAN single point with band energies, 80 runs (16 atoms, 864 k-points, spin-polarised): from 41 s (bands at 260 k-points) to 3.2 min (bands at 240 k-points) on 16 vCPUs, summing to 1.8 h.", "BoltzTraP2, band interpolation and Boltzmann transport, 5 runs (16 atoms, 38 bands): from 10 s (40 irreducible k-points) to 40 s (1,443 irreducible k-points) on 4 vCPUs (Intel Xeon), summing to 1.9 min.", "BoltzTraP2, band interpolation and Boltzmann transport, 2 runs (16 atoms, 38 bands): 3.4 min (3,888 irreducible k-points) and 12 min (10,625 irreducible k-points) on 32 vCPUs (AMD EPYC).", "Together these used 38 vCPU-hours."]}}